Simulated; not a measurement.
{"formula": "LiNi2TeO6", "space_group": "R3", "property": "magnetic ground state among collinear orders", "method": {"name": "r²SCAN+U (U = 2.4 eV on Ni)", "program": "dft", "known_error": "On oxides and halides with a U in our tests, it told rightly whether a magnet has a net moment or is an antiferromagnet in 158 of 184, missed measured ordered moments by 0.3 μB on average, and gave an order to 10 of 11 that really have none. Its competing phases and elements may have used any of our builds. Put on one zero, their energies agreed within 0.13 meV per atom in nine of ten, but about one magnetic run in fifty ended in another state."}, "notes": ["The moments are spins alone, and a site's is that within a sphere whose radius is about 0.4 of its atom's shortest bond.", "A label such as Ni1 counts that element's sites, in the structure's order.", "The values with spin–orbit coupling rest on a further run, with no atom moved and the spins started along c. All the others leave it out.", "In our tests on oxides of divalent Mn or Ni, the gap in r²SCAN with a U was mostly too narrow, by up to 1.8 eV."], "caution": "Some of these results are doubtful; see the notes after them.", "values": {"magnetic_order": "antiferromagnetic", "kind_of_order_is_decided_in_this_method": true, "net_moment_μB_per_formula_unit": 0.0, "site_moments_μB": {"Ni1": [1.09, -1.09], "Ni2": [1.65, -1.65], "O1": 0.0, "O2": [0.04, -0.04]}, "with_spin_orbit": {"sizes_of_spin_moments_μB": {"Ni": {"from": 1.08, "to": 1.65}}}, "without_it_on_the_same_k_points": {"sizes_of_spin_moments_μB": {"Ni": {"from": 1.09, "to": 1.65}}}, "list_of_orders_from_another_structure_or_filling": [{"order": "parallel spins", "energy_meV_per_magnetic_atom": 0}, {"order": "spins opposed in 1/6 of the Ni1–Ni2 pairs at 3.64 Å and 1/6 at 3.81 Å", "energy_meV_per_magnetic_atom": 17.7}, {"order": "spins opposed in all of the Ni1–Ni2 pairs at 3.64 Å and none at 3.81 Å", "energy_meV_per_magnetic_atom": 31}, {"order": "an order that has the ground state's share of opposed spins among its nearest pairs (spins opposed in 1/3 of the Ni1–Ni2 pairs at 3.64 Å and 1/3 at 3.81 Å)", "energy_meV_per_magnetic_atom": 32}]}, "structure": {"cell": {"a": 5.03, "c": 14.016}, "sites": [["Li", "3a", 0, 0, 0], ["Ni", "3a", 0, 0, 0.2078], ["Ni", "3a", 0, 0, 0.7207], ["Te", "3a", 0, 0, 0.5234], ["O", "9b", 0.0108, 0.3606, 0.7885], ["O", "9b", 0.0453, 0.6888, 0.278]], "relaxed_in": "r²SCAN+U (U = 2.4 eV on Ni)", "starting_structure": "a calculated one from the Alexandria database"}, "ground_state": {"method": "r²SCAN+U", "program": "dft", "energy_above_hull_meV_per_atom": 29}, "notes_on_the_results": {"notes": ["By their coarse meshes of k-points, the list's energies can be several meV off.", "The runs in the list of orders may have had another structure, spin state or filling of the orbitals than the ground state, so their energies needn't measure the coupling of its spins.", "Spins are opposed in 1/3 of the Ni1–Ni2 pairs at 3.62 Å and in 1/3 at 3.84 Å. The spins form alternating (012) layers, 3.7 Å apart.", "This is the lowest state found from ten collinear starts. The list's distances and energies, per Ni, are from rougher runs with fewer k-points, on the structure to which parallel spins first relaxed. With the full k-points, this state lies 12.8 meV per Ni below parallel spins. The two may differ in their structure, moments or orbitals as well as their order, so that needn't be a coupling of the spins, and the lead may be smaller. The list leaves out further states.", "Parallel spins end 27 meV per Ni lower from a later start than from an earlier one, which may come from another structure, other moments or another filling of the orbitals.", "In its magnetic order, a distortion strains the crystal by up to 2.8% and shifts atoms by up to 0.07 Å, which is averaged out in the structure that is given. Before that averaging, Ni1 has 6 O at 1.89 to 2.11 Å; Ni2 has 6 O at 2.01 to 2.18 Å.", "The electrons with a U may settle in several states, and this is the lowest that a search found in this cell."]}}